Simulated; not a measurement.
{"formula": "BaCl2·H2O", "space_group": "Pnma", "property": "point defect", "of": {"defect": "Ba vacancy"}, "method": {"name": "r²SCAN supercell at one k-point, searched from several starting structures in PBEsol, corrected for its size, and set against HSE06's band edges", "program": "VASP 6.6.1, with our DFT code for the band edges and the permittivity, and pydefect 0.10.1 for the correction"}, "notes": ["Charges from +4 to −2 were calculated, in a supercell of 72 atoms whose images lie 10.2 Å apart. There, at one mean-value k-point, away from Γ, VASP relaxed 49 defect structures with PBEsol, and then, with r²SCAN, the best at each charge that the defect held. A relaxation stops, often at its first step in the second functional, once it is predicted to gain under 4 meV more in the first or 8 meV in the second, and that gain is counted. One that runs out of steps may have up to 50 meV left. The size correction (after Kumagai and Oba) uses a static permittivity of 7.0 to 11.5 by axis.", "Only the nearest neighbours are listed, so longer bonds may be left out.", "The remaining notes are on the crystal's structure and ground state.", "The gap in r²SCAN is typically 20 to 30% too narrow, by our tests."], "caution": "Some of these results are doubtful; see the notes after them.", "structure": {"cell": {"a": 11, "b": 4.515, "c": 9.124}, "sites": [["Ba", "4c", 0.1916, 0.25, 0.1013], ["O", "4c", 0.1535, 0.25, 0.5912], ["H", "4c", 0.0824, 0.25, 0.6551], ["H", "4c", 0.1185, 0.25, 0.494], ["Cl", "4c", 0.3783, 0.25, 0.8297], ["Cl", "4c", 0.3967, 0.25, 0.377]], "relaxed_in": "r²SCAN", "starting_structure": "a calculated one from the Materials Project"}, "values": {"stable_charges": null, "transition_levels": null, "formation_energy_with_fermi_level_at_valence_band_top_eV": null, "formation_energy_with_fermi_level_in_mid_gap_eV": null}, "ground_state": {"method": "r²SCAN", "program": "our DFT code", "energy_above_hull_meV_per_atom": 1, "magnetic_order": "none"}, "notes_on_the_results": {"notes": ["The band edges are HSE06's, by our DFT code, 6.6 eV apart. Aligned by the mean electrostatic potential, HSE06's valence-band top lies 0.56 eV below r²SCAN's, and its conduction-band bottom 0.16 eV above r²SCAN's, whose gap is 5.89 eV with the supercell's settings. Unless it is said below, a deep level stays put while those edges move, so its depth changes by that edge's shift.", "The defect's levels aren't settled, since at a charge of +2 the whole cell rearranged. Started from the same rearrangement, the perfect supercell gains nothing that matters in PBEsol, so the rearrangement is the defect's own, and reaches too far for this cell.", "The study goes on without counting those runs of the defect, so none of the numbers below is settled. As the Fermi level rises through the gap, the defect's charge goes from +2 to +1, then 0, then −2. (+2/+1) lies 0.12 eV above the valence-band top and 6.49 eV below the conduction-band bottom. (+1/0) lies 0.45 eV above the valence-band top and 6.17 eV below the conduction-band bottom. (0/−2) lies 1.64 eV above the valence-band top and 4.98 eV below the conduction-band bottom. It takes more than one electron at once (negative U), and there the charge −1 lies 0.34 eV higher. But one of the defect's orbitals is on the border between those that move with their band edge and those that don't, which leaves its level (+2/+1) unsettled.", "At a charge of −2, one H atom nearby moves 1.0 Å towards the site, and then has 1 O at 0.97 Å, while one other H atom moves 0.9 Å towards the site. At a charge of 0, one Cl atom nearby moves 3.4 Å, and then has 1 Cl at 2.27 Å and 1 H at 2.42 Å, while one other Cl atom moves 2.0 Å, and 3 atoms have between them formed 2 Cl–Cl bonds of 2.25 to 2.27 Å. At a charge of +1, with one unpaired electron and 61% of the atoms' spin on two Cl, one Cl atom nearby moves 2.5 Å towards the site, and then has 1 Cl at 2.07 Å and 1 O at 2.31 Å. At a charge of +2, one Cl atom nearby moves 2.3 Å towards the site, and then has 4 Cl at 2.28 to 2.34 Å.", "Formation energy, not settled: 0.22 eV with the Fermi level in mid-gap (2.99 eV at the valence-band top and −6.40 eV at the conduction-band bottom), under the conditions of growth that favour the defect most, with a chemical potential, counted from the element at 0 K, of −6.45 eV for Ba, in equilibrium with Cl₂ gas at 1000 K and 1 bar and solid BaCl₂ from the Materials Project. Under the conditions that favour it least, it costs 1.25 eV more. Where the energy is below zero, the defect would form until it had moved the Fermi level. These energies put the crystal 1 meV per atom above its competing phases of other formulas, which is within the functional's error, so it is taken as level with them, which narrows the chemical potentials' range or fixes them.", "At a charge of 0 the defect can capture an electron from the conduction-band bottom, which frees 4.64 eV. Its luminescence isn't settled, since its levels aren't, so these numbers are only for information. The atoms then rearrange, by 27.9 amu^½ Å in mass-weighted distance, and give 2.91 eV to phonons, so the emission peaks at 1.73 eV. Of that relaxation, 0.41 eV is the correction for the cell's size, mostly for the ions' polarisation beyond it. The motion and its forces are only those within the cell. An atom moves by 1.5 Å or more, so that distance is too long if a like site lies nearer. By the forces that set off that motion, the phonons' mean energy is 36 meV, and so the Huang–Rhys factor is 80. That makes the band 0.77 eV wide at half its height in the cold, and 0.98 eV at 300 K. The two states' parabolas cross 0.26 eV up, which is the classical barrier to capture without light. Any error in HSE06's gap passes into these energies. This capture is at the level (0/−1), 1.97 eV above the valence-band top and 4.64 eV below the conduction-band bottom. That isn't among the levels above, since the state at a charge of −1 misses being stable by 0.34 eV where it comes nearest. In that state, with one unpaired electron and 94% of the atoms' spin on two Cl, one Cl atom nearby moves 1.3 Å towards the site, and then has 2 H at 2.18 to 2.45 Å.", "At a charge of +2 and 0 at least one starting structure didn't settle, or rearranged the whole cell, and is left out. At a charge of 0 or above, the vacancy's holes can bond the anions around it in many ways. So further starting structures brought those anions together, or moved one towards the empty site. The most promising new structures, if any, were also relaxed in r²SCAN, and count where it finds them clearly lower. A still lower one isn't ruled out. That near the valence-band top, and at so high a charge, (+2/+1) may not lie in the gap at all, given the error of the correction for the cell's size.", "These further numbers aren't settled. Another state at a charge of +2 isn't counted, since the whole cell rearranged. If it is counted, then by r²SCAN's own states, at +2, +1, 0, −1 and −2, (+2/0) lies 0.62 eV above the valence-band top."], "on_the_method": {"known_error": "This sort of defect wasn't checked systematically, but donors' levels deeper than 0.1 eV were 0.4 eV from measured ones on average, and anion vacancies' 0.6 eV; formation energies were 0.5 eV off for Schottky and Frenkel pairs, nearly all in halides, and a like calculation of neutral oxygen vacancies was 0.8 eV off."}}, "run_times": {"this_property": ["Our DFT code, r²SCAN single point (24 atoms, 24 k-points): 13 s on 4 vCPUs (AMD EPYC).", "Our DFT code, HSE06 single point with band energies (24 atoms, 12 k-points, bands at 2 k-points): 88 s on 16 vCPUs (AMD EPYC).", "Our DFT code, r²SCAN single point with band energies (24 atoms, 48 k-points, bands at 4 k-points): 22 s on 4 vCPUs (AMD EPYC).", "Our DFT code, r²SCAN DFPT Γ-point phonons, permittivity and Born charges with their ground state (24 atoms, 24 k-points, further k-points of its own for the field's response): 49 s on 16 vCPUs (AMD EPYC).", "pydefect, finite-size charge corrections, 44 runs: 2 to 3 s each on 4 vCPUs, summing to 97 s.", "Its runs, timed or not, include those on the perfect crystal, and any on an element, but not those behind its hull of competing phases."]}}